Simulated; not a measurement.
{"formula": "CdSiAsP", "space_group": "I2_12_12_1", "property": "point defect", "of": {"defect": "P on As's site"}, "method": {"name": "HSE06 supercell at one k-point, with the atoms held where r²SCAN left them after a search in PBEsol, and corrected for its size", "program": "VASP 6.6.1, with our DFT code for the band gap and the permittivities, and pydefect 0.10.1 for the correction", "known_error": "This sort of defect wasn't checked systematically, but donors' levels deeper than 0.1 eV were 0.3 eV from measured ones on average, and anion vacancies' 0.5 eV."}, "notes": ["Charges from +2 to −2 were calculated, in a supercell of 48 atoms whose images lie 10.7 Å apart. There, at one mean-value k-point, away from Γ, VASP relaxed 14 defect structures with PBEsol, and then, with r²SCAN, the best at each charge that the defect held. A relaxation stops, often at its first step in the second functional, once it is predicted to gain under 4 meV more in the first or 8 meV in the second, and that gain is counted. One that runs out of steps may have up to 50 meV left. The size correction (after Kumagai and Oba) uses a static permittivity of 12.6 to 13.2 by axis.", "VASP then ran HSE06 on one of the defect's structures and on the perfect cell, with the atoms held. Those are the states that were stable in r²SCAN or might become so, and the hybrid hasn't tested any other charge. The valence-band top is the perfect cell's highest level, moved by r²SCAN's step from its k-point to the true top, and the gap of 1.8 eV is HSE06's by our DFT code.", "An electron that might trap itself beside it wasn't sought. Only the nearest neighbours are listed, so longer bonds may be left out.", "The remaining notes are on the crystal's structure and ground state.", "The gap in r²SCAN is typically 20 to 30% too narrow, by our tests."], "values": {"host_band_gap_eV": 1.85, "stable_charges": [0], "transition_levels": []}, "structure": {"cell": {"a": 5.766, "b": 5.846, "c": 10.705}, "sites": [["Cd", "4c", 0, 0.25, 0.1173], ["Si", "4c", 0, 0.25, 0.6208], ["As", "4a", 0.2884, 0, 0.25], ["P", "4b", 0.25, 0.5485, 0]], "relaxed_in": "r²SCAN", "starting_structure": "a calculated one, made by putting other elements into a structure from the Materials Project or the Crystallography Open Database and relaxing it with the learned potential PET-OMat"}, "ground_state": {"method": "r²SCAN", "program": "our DFT code", "energy_above_hull_meV_per_atom": 6, "magnetic_order": "none"}, "notes_on_the_results": {"notes": ["The defect is neutral at every Fermi level, with no level found in the gap. No positive state was found to be stable in the gap. No negative state was found to be stable in the gap.", "Counting from the valence-band top, the study from r²SCAN's energies, in the same gap, has no level in the gap.", "At a charge of 0, it has 2 Si at 2.27 Å and 2 Cd at 2.57 Å, where As had 2 Si at 2.35 Å and 2 Cd at 2.63 Å."]}, "run_times": {"this_property": ["Our DFT code, r²SCAN single point (8 atoms, 72 k-points): 8 s on 4 vCPUs (AMD EPYC).", "Our DFT code, HSE06 single point with band energies (8 atoms, 75 k-points, bands at 5 k-points): 75 s on 16 vCPUs (AMD EPYC).", "Our DFT code, r²SCAN single point with band energies (8 atoms, 5×5×5 k-mesh, bands at 4 k-points): 13 s on 4 vCPUs (AMD EPYC).", "Our DFT code, r²SCAN DFPT Γ-point phonons, permittivity and Born charges with their ground state (8 atoms, 128 k-points, further k-points of its own for the field's response): 43 s on 16 vCPUs (AMD EPYC).", "pydefect, finite-size charge corrections, 14 runs: 2 to 3 s each on 4 vCPUs (AMD EPYC), summing to 33 s.", "Its runs, timed or not, include those on the perfect crystal, and the semilocal search for the defect's structures."]}}